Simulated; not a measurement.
{"formula": "Mn2Al5", "space_group": "C2/m", "property": "magnetic ground state among collinear orders", "method": {"name": "r²SCAN", "program": "dft", "known_error": "On metals of V to Ni other than oxides and halides in our tests, it told rightly whether a magnet has a net moment or is an antiferromagnet in 82 of 96, made strong magnets' net moments 14% too large on average, and gave moments to 13 of 22 that have no magnetic order. Its competing phases and elements may have used any of our builds. Put on one zero, their energies agreed within 0.13 meV per atom in nine of ten, but about one magnetic run in fifty ended in another state."}, "notes": ["The moments are spins alone, and a site's is that within a sphere whose radius is about 0.4 of its atom's shortest bond.", "A label such as Al1 counts that element's sites, in the structure's order.", "Plain r²SCAN's moments in the antiferromagnetic metals that we tested were about right where the measured ones are large, but 1 to 2 μB too high where those are about 2 μB or less. Plain r²SCAN also gives moments, small or large, to many metals that have no magnetic order."], "caution": "Some of these results are doubtful; see the notes after them.", "values": {"magnetic_order": "antiferromagnetic", "kind_of_order_is_decided_in_this_method": true, "net_moment_μB_per_formula_unit": 0.0, "site_moments_μB": {"Mn": [3.1, -3.1], "Al1": [0.04, -0.04], "Al2": [0.04, -0.04], "Al3": [0.03, -0.03]}, "list_of_orders": [{"order": "the ground state's order (spins opposed in all of the Mn–Mn pairs at 2.91 Å, none at 3.77 Å and all at 4.65 Å)", "energy_meV_per_magnetic_atom": -94}, {"order": "spins opposed in none of the Mn–Mn pairs at 2.91 Å, all at 3.77 Å and all at 4.65 Å", "energy_meV_per_magnetic_atom": -82}, {"order": "spins opposed in none of the Mn–Mn pairs at 2.91 Å, all at 3.77 Å and none at 4.65 Å", "energy_meV_per_magnetic_atom": -26}, {"order": "spins opposed in all of the Mn–Mn pairs at 2.91 Å, none at 3.77 Å and none at 4.65 Å", "energy_meV_per_magnetic_atom": -14.3}, {"order": "parallel spins", "energy_meV_per_magnetic_atom": 0}]}, "structure": {"cell": {"a": 8.592, "b": 3.861, "c": 6.255, "beta": 101.15}, "sites": [["Mn", "4i", 0.2888, 0, 0.844], ["Al", "2a", 0, 0, 0], ["Al", "4i", 0.1448, 0, 0.428], ["Al", "4i", 0.4228, 0, 0.2661]], "relaxed_in": "r²SCAN", "starting_structure": "a calculated one from the Alexandria database"}, "ground_state": {"method": "r²SCAN", "program": "dft", "energy_above_hull_meV_per_atom": 38}, "notes_on_the_results": {"notes": ["By their coarse meshes of k-points, the list's energies can be several meV off.", "The crystal's relaxation began in space group R-3m with 7 atoms in the primitive cell, and didn't keep that symmetry.", "Another structure of this formula, one built by analogy with a form of Co₂Al₅, in space group P6_3/mmc, lies 26 meV per atom below the crystal.", "Spins are opposed in all of the Mn–Mn pairs at 2.91 Å and in none at 3.77 Å. The spins form alternating (010) layers, 1.9 Å apart.", "This is the lowest state found from 32 collinear starts. The list's distances and energies, per Mn, are from rougher runs with fewer k-points, on one structure close to the final one. With the two compared states relaxed and with the full k-points, this state lies 394 meV per Mn below the state without moments. In the list, the lowest state with parallel spins has a net 5.5 μB per formula unit, and the compared run has 0.0. The list leaves out further states, from −13.3 up.", "A start with parallel spins that is relaxed from this order's structure ends 59 meV per Mn above it. So the larger difference holds a change of structure, and isn't only a coupling of the spins.", "Parallel spins lie much closer to this order in the list than the final runs imply. So the final difference may be too large for a coupling of the spins."]}}